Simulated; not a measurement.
{"formula": "EuCuSb", "space_group": "P6_3/mmc", "property": "Bader charges", "method": {"name": "r²SCAN, with Bader's analysis of the density", "program": "our DFT code", "known_error": "In our tests on over 100 crystals, our DFT code's and VASP's mean charges of an element differed by 0.01 e in the median, and by about 0.3 e at most, in perchlorates, where our DFT code's match a calculation with all the electrons."}, "notes": ["A Bader charge is not an oxidation state: in a salt it's usually smaller, and in an alloy it also counts how the atoms share the space.", "Our own script averages the atoms' charges, and gives any maximum of the density on a bond between two like atoms of a non-metal or metalloid to those atoms.", "Electrons between the atoms, as in an electride, count as an atom's unless the density has a maximum there.", "The values leave out spin–orbit coupling.", "The remaining notes are on the crystal's structure and ground state.", "r²SCAN puts Eu's filled 4f levels too high, which narrows the gap of a compound of divalent Eu or closes it, and its volume can be 5% too small.", "r²SCAN can choose the wrong magnetic order in a metal."], "caution": "The crystal's structure or ground state is in some doubt; see the notes after the results.", "values": {"mean_charges_e": {"Eu": 1.35, "Cu": -0.28, "Sb": -1.07}, "mean_basin_volumes_Å3": {"Eu": 21.1, "Cu": 18.9, "Sb": 34.0}}, "structure": {"cell": {"a": 4.464, "c": 8.569}, "sites": [["Eu", "2a", 0, 0, 0], ["Cu", "2c", "1/3", "2/3", 0.25], ["Sb", "2d", "1/3", "2/3", 0.75]], "relaxed_in": "r²SCAN", "starting_structure": "a calculated one from the Materials Project"}, "ground_state": {"method": "r²SCAN", "program": "our DFT code", "energy_above_hull_meV_per_atom": 0, "magnetic_order": "ferromagnetic"}, "notes_on_the_results": {"notes": ["The remaining notes are on the crystal's structure and ground state.", "Spin–orbit coupling takes the ground state's density of states at the Fermi level from 0.26 to 0.55 per eV per atom. So large a change may come from a sharp peak, and is then unreliable."]}, "run_times": {"this_property": ["Our DFT code, r²SCAN single point with Bader charges (6 atoms, 726 k-points, spin-polarised): 41 s on 4 vCPUs (AMD EPYC)."]}}